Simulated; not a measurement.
{"series": "desorption of a group V dimer, as the crystal changes (reaction: 2 As (top layer) → As₂(g) + a dimer vacancy; face: (001)-2×1; cover of the other sites: none; top layers: one whole layer of the element that leaves; at the two atoms of one dimer (bare As and bare As))", "what_changes": "the crystal", "about": "These values are gathered from the members' own records, and the series may have further members that aren't given here. A pair of members is compared in the methods that have both. The methods disagree on it if two put it in opposite orders, each by more than any stated margin, and it's otherwise too close to tell if one is within that margin. Signs are counted likewise. A percentage is null where the mean size is within the margin. Agreement between methods doesn't show that they're right.", "quantities": [{"quantity": "the largest rise on the whole way from the reactants to the products, any desorption included, in eV", "methods_and_checks": ["Plane-wave PAW DFT on slabs in the DFT code, with no zero-point terms. A learned potential proposed the structures, r²SCAN+rVV10 converged them, and any other method is a single point on those. This sort of step hasn't been checked against measurements. Where 17 of our saddles' energies from the gas were set against experiments, mostly for small molecules on silicon and metals, r²SCAN+rVV10 was off by 0.38 eV on average (70% of their mean size), and too low in 16. On the same structures the error was 0.30 eV (55%) in rev-vdW-DF2, 0.28 eV (51%) in RPBE. RPBE has no dispersion term, so can put a state that dispersion binds, as it does a large adsorbed molecule, far too high. The methods' agreement is therefore also counted without it."], "members": [{"member": "Ge", "note": "No saddle was found. Its own record lists a doubt.", "r²SCAN+rVV10": 5.35, "HSE06-D3(BJ)": 5.69, "rev-vdW-DF2": 4.61, "RPBE": 3.93}, {"member": "Si", "note": "No saddle was found. Its own record lists a doubt.", "r²SCAN+rVV10": 6.53, "HSE06-D3(BJ)": 6.96, "rev-vdW-DF2": 6.16, "RPBE": 5.42}], "agreement": {"margin": 0.03, "all methods but RPBE": {"on_each_member's_sign": {"agree": 2, "disagree": 0}, "on_each_pair's_order": {"agree": 1, "disagree": 0}}, "all methods": {"on_each_member's_sign": {"agree": 2, "disagree": 0}, "on_each_pair's_order": {"agree": 1, "disagree": 0}}, "HSE06-D3(BJ) against r²SCAN+rVV10": {"on_each_member's_sign": {"agree": 2, "disagree": 0}, "on_each_pair's_order": {"agree": 1, "disagree": 0}, "mean_difference": 0.385, "mean_absolute_difference_as_percent_of_the_mean_size": 6.5, "mean_absolute_difference_in_changes_between_members_as_percent_of_their_mean_size": 7.6}, "rev-vdW-DF2 against r²SCAN+rVV10": {"on_each_member's_sign": {"agree": 2, "disagree": 0}, "on_each_pair's_order": {"agree": 1, "disagree": 0}, "mean_difference": -0.555, "mean_absolute_difference_as_percent_of_the_mean_size": 9.3, "mean_absolute_difference_in_changes_between_members_as_percent_of_their_mean_size": 31.4}, "RPBE against r²SCAN+rVV10": {"on_each_member's_sign": {"agree": 2, "disagree": 0}, "on_each_pair's_order": {"agree": 1, "disagree": 0}, "mean_difference": -1.26, "mean_absolute_difference_as_percent_of_the_mean_size": 21.3, "mean_absolute_difference_in_changes_between_members_as_percent_of_their_mean_size": 26.3}}}, {"quantity": "the reaction energy, in eV", "methods_and_checks": ["Plane-wave PAW DFT on slabs in the DFT code, with no zero-point terms. A learned potential proposed the structures, r²SCAN+rVV10 converged them, and any other method is a single point on those. This sort of step hasn't been checked against measurements. Where 17 of our saddles' energies from the gas were set against experiments, mostly for small molecules on silicon and metals, r²SCAN+rVV10 was off by 0.38 eV on average (70% of their mean size), and too low in 16. On the same structures the error was 0.30 eV (55%) in rev-vdW-DF2, 0.28 eV (51%) in RPBE. RPBE has no dispersion term, so can put a state that dispersion binds, as it does a large adsorbed molecule, far too high. The methods' agreement is therefore also counted without it."], "members": [{"member": "Ge", "note": "Its own record lists a doubt.", "r²SCAN+rVV10": 5.35, "HSE06-D3(BJ)": 5.69, "rev-vdW-DF2": 4.61, "RPBE": 3.93}, {"member": "Si", "note": "Its own record lists a doubt.", "r²SCAN+rVV10": 6.53, "HSE06-D3(BJ)": 6.96, "rev-vdW-DF2": 6.16, "RPBE": 5.42}], "agreement": {"margin": 0.03, "all methods but RPBE": {"on_each_member's_sign": {"agree": 2, "disagree": 0}, "on_each_pair's_order": {"agree": 1, "disagree": 0}}, "all methods": {"on_each_member's_sign": {"agree": 2, "disagree": 0}, "on_each_pair's_order": {"agree": 1, "disagree": 0}}, "HSE06-D3(BJ) against r²SCAN+rVV10": {"on_each_member's_sign": {"agree": 2, "disagree": 0}, "on_each_pair's_order": {"agree": 1, "disagree": 0}, "mean_difference": 0.385, "mean_absolute_difference_as_percent_of_the_mean_size": 6.5, "mean_absolute_difference_in_changes_between_members_as_percent_of_their_mean_size": 7.6}, "rev-vdW-DF2 against r²SCAN+rVV10": {"on_each_member's_sign": {"agree": 2, "disagree": 0}, "on_each_pair's_order": {"agree": 1, "disagree": 0}, "mean_difference": -0.555, "mean_absolute_difference_as_percent_of_the_mean_size": 9.3, "mean_absolute_difference_in_changes_between_members_as_percent_of_their_mean_size": 31.4}, "RPBE against r²SCAN+rVV10": {"on_each_member's_sign": {"agree": 2, "disagree": 0}, "on_each_pair's_order": {"agree": 1, "disagree": 0}, "mean_difference": -1.26, "mean_absolute_difference_as_percent_of_the_mean_size": 21.3, "mean_absolute_difference_in_changes_between_members_as_percent_of_their_mean_size": 26.3}}}]}